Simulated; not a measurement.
{"formula": "CdBeTe2", "space_group": "Pmn2_1", "property": "Seebeck coefficient against doping and temperature", "of": {"carriers": "electrons"}, "method": {"name": "Boltzmann equation at a constant relaxation time, on HSE06's bands with spin–orbit coupling, as our own script fitted them to its levels and r²SCAN's", "program": "The DFT code and BoltzTraP2 26.3.1", "known_error": "In our only tests with gaps over 1 eV in r²SCAN, on three oxides and TiCoSb, whose gaps reach 2.2 eV, it fell short of all 14 measured coefficients, typically by a third. Our checks add no k-points between the lines that a note describes, so a value can occasionally be off by several times what they show, above all where many bands cross near an edge, as in a supercell."}, "notes": ["Each mass is that of one parabolic band with as many electrons and the same conductivity or Seebeck coefficient.", "The values without an axis are for grains of all orientations side by side.", "While one sign of carrier conducts, the coefficient depends on how the relaxation time changes with energy, and not on its length. The second set of values has scattering in proportion to the density of states, which in doped crystals missed measurements by more, nearly always falling short, and sometimes had the wrong sign.", "Doping only moves the Fermi level in the static crystal's bands, which is crude at 10²¹ per cm³. Phonon drag and polarons are left out, and whether the crystal can be so doped or so heated isn't calculated.", "The remaining notes are on the crystal's structure and ground state.", "The gap in r²SCAN+rVV10 is typically 20 to 30% too narrow, by our tests.", "With spin–orbit coupling a gap in r²SCAN+rVV10 is usually too narrow, so it needn't be nearer the real one than the gap without."], "structure": {"cell": {"a": 4.235, "b": 8.678, "c": 6.062}, "sites": [["Cd", "2a", 0, 0.1442, 0], ["Be", "2a", 0, 0.6098, -0.0005], ["Te", "2a", 0, 0.4031, 0.277], ["Te", "2a", 0, 0.8522, 0.2005]], "relaxed_in": "r²SCAN+rVV10", "starting_structure": "a calculated one from the Alexandria database"}, "values": {"net_doping_per_cm3": [1e+18, 1e+19, 1e+20, 1e+21], "seebeck_coefficient_microvolt_per_K": {"300 K": [-402, -212, -75, -45], "600 K": [-505, -311, -148, -83], "900 K": [-586, -390, -216, -115]}, "seebeck_coefficient_with_scattering_by_density_of_states_microvolt_per_K": {"300 K": [-354, -167, -40, 2], "600 K": [-441, -247, -81, 2], "900 K": [-495, -299, -119, -8]}, "seebeck_coefficient_by_axis_microvolt_per_K": {"a": {"300 K": [-397, -207, -74, -50], "600 K": [-501, -307, -146, -89], "900 K": [-584, -389, -217, -122]}, "b": {"300 K": [-404, -213, -73, -40], "600 K": [-503, -309, -143, -78], "900 K": [-580, -384, -209, -111]}, "c": {"300 K": [-406, -217, -90, -52], "600 K": [-527, -334, -175, -91], "900 K": [-620, -425, -249, -120]}}, "conductivity_over_relaxation_time_1e18_per_ohm_m_s": {"300 K": [0.075, 0.74, 7.0, 64], "600 K": [0.072, 0.72, 7.0, 62], "900 K": [0.069, 0.69, 6.7, 58]}, "conductivity_over_relaxation_time_by_axis_1e18_per_ohm_m_s": {"a": {"300 K": [0.057, 0.56, 5.0, 46], "600 K": [0.053, 0.52, 4.9, 45], "900 K": [0.05, 0.5, 4.8, 42]}, "b": {"300 K": [0.15, 1.5, 14, 110], "600 K": [0.14, 1.4, 13, 110], "900 K": [0.13, 1.3, 13, 100]}, "c": {"300 K": [0.022, 0.22, 2.3, 35], "600 K": [0.023, 0.23, 2.5, 33], "900 K": [0.025, 0.26, 2.7, 30]}}, "undoped_seebeck_coefficient_microvolt_per_K": {"900 K": -221}, "undoped_seebeck_coefficient_with_scattering_by_density_of_states_microvolt_per_K": {"900 K": -343}, "undoped_seebeck_coefficient_by_axis_microvolt_per_K": {"a": {"900 K": 498}, "b": {"900 K": -1173}, "c": {"900 K": 213}}, "undoped_conductivity_over_relaxation_time_1e18_per_ohm_m_s": {"900 K": 9.8e-06}, "undoped_conductivity_over_relaxation_time_by_axis_1e18_per_ohm_m_s": {"a": {"900 K": 1.3e-05}, "b": {"900 K": 1.2e-05}, "c": {"900 K": 4.9e-06}}, "undoped_carriers_of_each_sign_per_cm3": {"900 K": 82000000000000.0}, "fermi_level_above_the_conduction_band_bottom_eV": {"300 K": [-0.05, 0.02, 0.15, 0.46], "600 K": [-0.17, -0.04, 0.13, 0.44], "900 K": [-0.31, -0.12, 0.09, 0.41]}, "conductivity_mass_in_electron_masses": {"300 K": [0.38, 0.38, 0.4, 0.44], "600 K": [0.39, 0.39, 0.4, 0.46], "900 K": [0.41, 0.41, 0.42, 0.49]}, "seebeck_mass_in_electron_masses": {"300 K": [0.49, 0.49, 0.56, 1.5], "600 K": [0.55, 0.56, 0.64, 1.4], "900 K": [0.68, 0.69, 0.79, 1.4]}, "highest_power_factor_over_relaxation_time_1e10_W_per_m_K2_s": {"300 K": 13, "600 K": 42, "900 K": 77}, "doping_at_that_power_factor_per_cm3": {"300 K": 1e+21, "600 K": 1e+21, "900 K": 1e+21}, "seebeck_coefficient_at_that_power_factor_microvolt_per_K": {"300 K": -45, "600 K": -83, "900 K": -115}, "with_a_coefficient_of_at_least_100_microvolt_per_K": {"highest_power_factor_over_relaxation_time_1e10_W_per_m_K2_s": {"300 K": null, "600 K": 29}, "doping_at_that_power_factor_per_cm3": {"300 K": null, "600 K": 4e+20}, "seebeck_coefficient_at_that_power_factor_microvolt_per_K": {"300 K": null, "600 K": -101}}, "gap_of_these_bands_eV": 2.09}, "ground_state": {"method": "r²SCAN+rVV10", "program": "dft", "energy_above_hull_meV_per_atom": 39, "magnetic_order": "none"}, "notes_on_the_results": {"notes": ["The bands are r²SCAN's, corrected by a fit to HSE06's own levels at 45 k-points. Near the edges the fit misses a point that is left out of it by about 3 meV, on average.", "The bands have a gap of 2.09 eV, against a gap of 1.75 eV in r²SCAN with spin–orbit coupling.", "Within 0.3 eV of their bottom, the conduction bands have minima at Γ (one valley), at Γ (one valley, 0.14 eV higher) and at the zone-boundary point k = (0.5, 0, 0.5) (one valley, 0.28 eV higher). Here k is in the reciprocal axes of the conventional cell. Valleys with a barrier of under 15 meV between them count as one. Where two bands cross, the interpolation can make the crossing look like a valley.", "The sums count the calculated bands' states within 1.2 eV of the band edges, with BoltzTraP2's limit on the Fermi function's argument (fd._FD_XMAX) set to 60. For the second set, our script finds the mean squared velocity at each energy in bins of 0.005 meV, on up to eight randomly shifted k-meshes.", "BoltzTraP2 interpolated the bands from 973 k-points that symmetry leaves distinct, and misses further points near the edges by about 1 meV. The crystal's lattice planes lie up to 8.7 Å apart, so each k-point near a band edge was put on a line of 12 across the zone, at right angles to those planes. As a check, the sums were repeated with lines of half as many, and with a Fourier series that is smoother from one line to the next, each time with other random shifts. That changes the given tables of Seebeck coefficients and conductivities by 3% or less, with a coefficient's size taken as at least 86 μV/K and at most 500. Any that it changes by over 5%, or doesn't give, is null, as is an axis's coefficient wherever its conductivity is. So is any mass or power factor that rests on one, or itself changes by over 10%, or whose best doping isn't settled.", "The undoped values hang on the gap, and the coefficient above all on the assumption that electrons and holes have the same relaxation time. At 900 K they hold only for a perfect crystal, since a real one's defects can outnumber so few carriers. At 300 and 600 K so few carriers cross the gap that they aren't given.", "The highest power factor is sought among the dopings of 10¹⁷ to 10²¹ per cm³ that give the coefficient the carriers' own sign, and leave the Fermi level within 0.5 eV of the gap. At 300, 600 and 900 K it is still rising at one of those limits. At 300 and 600 K its coefficient is under 100 μV/K in size, so the carriers' own conduction of heat would leave a poor thermoelectric.", "The remaining notes are on the crystal's structure and ground state.", "Another structure of this formula, one built by analogy in space group I-42d, lies 21 meV per atom below the crystal."]}, "run_times": {"this_property": ["r²SCAN single point, 2 runs (8 atoms): 10 s (54 k-points) and 16 s (180 k-points) on 4 vCPUs (AMD EPYC).", "r²SCAN single point with band energies, 2 runs (8 atoms, 54 k-points): 11 s (bands at 8 k-points) and 23 s (bands at 71 k-points) on 4 vCPUs (AMD EPYC).", "r²SCAN+SOC single point with band energies, 7 runs (8 atoms, 54 k-points): from 19 s (bands at 42 k-points) to 42 s (bands at 102 k-points) on 16 vCPUs (Intel Xeon), summing to 3.4 min.", "Gaussian-process model of a hybrid's correction to the bands, 3 runs: 2 s each on 4 vCPUs (AMD EPYC), summing to 6 s.", "HSE06+SOC single point with band energies, 2 runs (8 atoms, 16 k-points, light settings): 3.2 min (bands at 20 k-points) and 3.6 min (bands at 16 k-points) on 16 vCPUs (Intel Xeon).", "r²SCAN+SOC single point with band energies, 6 runs (8 atoms, 54 k-points, bands at 111 k-points): 77 s to 2.2 min each on 16 vCPUs (Intel Xeon), summing to 11 min.", "BoltzTraP2, band interpolation and Boltzmann transport, 3 runs (8 atoms, 16 bands): from 33 s to 59 s (both of those: 973 irreducible k-points) on 4 vCPUs (AMD EPYC), summing to 2.2 min.", "BoltzTraP2, band interpolation and search for valleys (8 atoms, 16 bands, 313 irreducible k-points): 14 s on 4 vCPUs (AMD EPYC).", "Together these used 5.8 vCPU-hours."]}}